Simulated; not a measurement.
{"formula": "SrTeF6", "space_group": "C2/m", "property": "refractive index and optical absorption", "method": {"name": "r²SCAN by independent particles, moved to HSE06's gap, without excitons, local fields, phonons or spin–orbit coupling", "program": "dft", "known_error": "In our tests on 54 crystals with direct gaps over 1.2 eV, it missed the refractive index measured below the gap by 3% on average, while Abbe numbers were about a quarter too high, and absorption near the edge was often only half the measured."}, "notes": ["If p, d or f levels of Te form a band edge, spin–orbit coupling mixes them, which can brighten a weak or forbidden transition, though not one that parity forbids, and can shrink the spread between polarisations.", "The onsets rest on HSE06's gap, which is too narrow in such halides, and leave out excitons, which lower a real edge and so take back part of that error. In our tests on five, that gap lay from 1.5 eV under the measured edge of absorption to 0.3 above it.", "Coordinates of k are in the reciprocal axes of the conventional cell.", "The remaining notes are on the crystal's structure and ground state.", "The gap of a halide in r²SCAN is typically 25 to 35% too narrow, by our tests.", "With spin–orbit coupling a gap in r²SCAN is usually too narrow, so it needn't be nearer the real one than the gap without."], "caution": "Some of these results are doubtful; see the notes after them.", "values": {"refractive_index_at_long_wavelengths": 1.66, "electronic_permittivity": 2.75, "refractive_index_at_589_nm": 1.69, "refractive_index_at_589_nm_by_polarisation": {"at 26° from a": 1.67, "along b": 1.68, "at 45° from c": 1.72}, "birefringence_at_long_wavelengths": 0.051, "birefringence_at_589_nm": 0.046, "abbe_number": 28, "onset_of_direct_absorption_at_1_per_μm_eV": 5.03, "onset_above_band_gap_eV": 0.1, "onset_of_direct_absorption_at_10_per_μm_eV": 5.07, "direct_absorption_at_589_nm_per_μm": 0, "efficiency_of_an_ideal_solar_cell_0.5_μm_thick_by_direct_absorption_percent": 0.0}, "structure": {"cell": {"a": 7.005, "b": 6.619, "c": 5.7, "beta": 108.72}, "sites": [["Sr", "2a", 0, 0, 0], ["Te", "2d", 0, 0.5, 0.5], ["F", "4i", 0.1978, 0, 0.4648], ["F", "8j", 0.0961, 0.298, 0.7971]], "relaxed_in": "r²SCAN", "starting_structure": "a calculated one from the Alexandria database"}, "ground_state": {"method": "r²SCAN", "program": "dft", "energy_above_hull_meV_per_atom": 137, "magnetic_order": "none"}, "notes_on_the_results": {"notes": ["Every transition is moved up by 0.92 eV, which makes the least direct gap 5.03 eV, as in HSE06. The band gap in HSE06 is 4.93 eV, and without phonons nothing is absorbed between the two.", "The transition across r²SCAN's least direct gap, at a point near k = (0.37, 0, 0.33), is weak: its Kane energy 2|p|²/m is 0.99 eV, as a mean over polarisations. The first transition at that point whose mean Kane energy is 1 eV or more lies 0.37 eV higher. But absorption is strong just above that gap, so the transition across the least direct gap doesn't describe the edge.", "Some polarisation reaches 1 per μm at 5.03 eV, and at 5.13 eV all of them do, a spread of 0.10 eV. The first polarisation lies along b and the last at 31° from c, 90° apart.", "Up to 12 eV, the mean ε₂, smoothed by 0.1 eV, has peaks of 3.5 at 5.4 eV, 3.0 at 7.4 eV, 3.2 at 9.9 eV and 1.6 at 11.4 eV.", "Spin–orbit coupling, which is left out, narrows the least direct gap by 0.25 eV, and may move the onsets by as much."]}, "run_times": {"this_property": ["HSE06 single point with band energies (8 atoms, 45 k-points, bands at 9 k-points): 9 s on 16 vCPUs (AMD EPYC).", "r²SCAN single point with independent-particle optics (8 atoms, 147 k-points, 66 bands, k·p interpolation between the k-points): 30 s on 4 vCPUs (AMD EPYC).", "r²SCAN single point with independent-particle optics (8 atoms, 147 k-points, 1 k-point for the optics, 21 empty bands): 10 s on 4 vCPUs (AMD EPYC).", "Together these used 5.1 vCPU-minutes."]}}